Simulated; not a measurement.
{"formula": "Sr2TlSi2", "space_group": "Cmmm", "property": "plasma frequency and Fermi velocity", "method": {"name": "r²SCAN", "program": "The DFT code and BoltzTraP2 26.3.1", "known_error": "In our tests on 28 metals, its plasma frequencies missed the measured ones by 13% in the median and were mostly too high, most of all in the magnets Fe and FeSn, at 1.7 and 2.6 times the measured."}, "notes": ["BoltzTraP2 interpolated the bands from 622 irreducible k-points. The sums over the Fermi surface are at 300 K, without spin–orbit coupling. The plasma frequency is Drude's, unscreened. All electrons are taken to have one mean free path λ, which isn't calculated. Correlations that make electrons heavier are left out."], "structure": {"cell": {"a": 3.919, "b": 15.794, "c": 4.529}, "sites": [["Sr", "4i", 0, 0.1314, 0], ["Tl", "2c", 0.5, 0, 0.5], ["Si", "4j", 0, 0.2927, 0.5]], "relaxed_in": "r²SCAN", "starting_structure": "a calculated one, made by putting other elements into a structure from the Materials Project or the Crystallography Open Database and relaxing it with the learned potential PET-OMat"}, "values": {"plasma_frequency_eV": 4.32, "rms_fermi_velocity_1e5_m_per_s": 7.08, "resistivity_times_mean_free_path_1e-16_ohm_m2": 19.7, "lowest_plasma_frequency_eV": 3.4, "highest_plasma_frequency_eV": 4.89, "resistivity_times_mean_free_path_along_best_axis_1e-16_ohm_m2": 16.2, "resistivity_times_mean_free_path_along_worst_axis_1e-16_ohm_m2": 31.4}, "ground_state": {"method": "r²SCAN", "program": "dft", "energy_above_hull_meV_per_atom": 15, "magnetic_order": "none"}, "notes_on_the_results": {"notes": ["The plasma frequency is 4.89 eV along a, 4.53 along c and 3.40 along b, with a root mean square of 4.32. On their own k-mesh, these sums have 0.40 states per eV and atom at the Fermi level.", "The resistivity times λ is 16.2 × 10⁻¹⁶ Ω m² along a, 17.0 along c and 31.4 along b, with a harmonic mean of 19.7."]}, "run_times": {"this_property": ["r²SCAN single point with band energies (5 atoms, 336 k-points, bands at 99 k-points): 14 s on 4 vCPUs (Intel Xeon).", "r²SCAN single point with band energies, 4 runs (5 atoms, 336 k-points): from 6 s (bands at 302 k-points) to 10 s (bands at 622 k-points) on 16 vCPUs (Intel Xeon), summing to 32 s.", "BoltzTraP2, band interpolation and Boltzmann transport, 3 runs (5 atoms, 4 bands): from 11 s (99 irreducible k-points) to 14 s (622 irreducible k-points) on 4 vCPUs (Intel Xeon), summing to 36 s.", "Together these used 12 vCPU-minutes."]}}